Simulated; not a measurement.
{"formula": "Ba2MnHfSe5", "space_group": "Cmc2_1", "property": "band gap and magnetic moments under pressure", "method": {"name": "r²SCAN+rVV10, from cells of slightly less and more volume with the shape and atoms relaxed, at 0 K", "program": "dft", "known_error": "In our tests of r²SCAN on nine mostly stiff crystals without moments, the gap's dE/d ln V was on average 1.0 eV from the measured one and its dE/dP 7 meV per GPa, though a soft crystal's error per GPa can be many times that, and those tests say nothing of a magnet's slopes."}, "notes": ["The slopes leave out spin–orbit coupling, which can change them.", "The remaining notes are on the crystal's structure and ground state.", "Without a U, the gap in r²SCAN+rVV10 of a compound with moments on an open d shell can be several times too narrow.", "r²SCAN+rVV10 can choose the wrong magnetic order, or give one to a crystal that really has none."], "structure": {"cell": {"a": 4.145, "b": 18.507, "c": 13.122}, "sites": [["Ba", "4a", 0, 0.1116, 0], ["Ba", "4a", 0, 0.1272, 0.3743], ["Mn", "4a", 0, 0.4386, 0.2429], ["Hf", "4a", 0, 0.2077, 0.6676], ["Se", "4a", 0, 0.0624, 0.6364], ["Se", "4a", 0, 0.2866, 0.0337], ["Se", "4a", 0, 0.3052, 0.3081], ["Se", "4a", 0, 0.3475, 0.6835], ["Se", "4a", 0, 0.5006, 0.4074]], "relaxed_in": "r²SCAN+rVV10", "starting_structure": "a calculated one from the Alexandria database"}, "values": {"gap_slope_with_pressure_meV_per_GPa": -56.1, "gap_slope_with_log_volume_eV": 2.36, "least_direct_gap_slope_with_log_volume_eV": 1.79, "log_moment_slope_with_log_volume": 0.09, "hydrostatic_bulk_modulus_GPa": 42.1}, "ground_state": {"method": "r²SCAN+rVV10", "program": "dft", "energy_above_hull_meV_per_atom": 34, "band_gap_eV": 0.91, "band_gap_with_spin_orbit_eV": 0.85, "magnetic_order": "antiferromagnetic"}, "notes_on_the_results": {"notes": ["With 2% less and more volume (steps of 0.02 in ln V), and the shape and atoms relaxed, in the same magnetic order, the pressure changes by +0.88 and −0.80 GPa, which is a bulk modulus of 42.1 GPa. Each 1% of volume changes a by 0.21%, b by 0.45% and c by 0.34%.", "The r²SCAN+rVV10 gap changes by −49 meV when squeezed and by +46 meV when stretched, so dE/d ln V is 2.36 eV and dE/dP is −56.1 meV per GPa.", "The least direct gap changes by −37 meV when squeezed and by +35 meV when stretched, so its dE/d ln V is 1.79 eV and its dE/dP is −42.6 meV per GPa.", "The integral of the spin density's size, which is 0.54 μB per atom, changes by −0.19% when squeezed and by +0.17% when stretched, so d ln m/d ln V is 0.09."]}, "run_times": {"this_property": ["r²SCAN+rVV10 relaxation in a fixed cell, 7 runs (36 atoms, 40 k-points, spin-polarised): from 69 s (3 steps) to 3.8 min (6 steps) on 16 vCPUs (AMD EPYC), summing to 16 min.", "r²SCAN+rVV10 single point with band energies, 3 runs (36 atoms, 40 k-points, bands at 23 k-points, spin-polarised): 77 s to 2.1 min each on 16 vCPUs (AMD EPYC), summing to 4.8 min.", "Together these used 5.6 vCPU-hours."]}}